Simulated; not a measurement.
{"formula": "Ba2Pd7Al12", "space_group": "P-6", "property": "relaxed structure and formation energy", "method": {"name": "r²SCAN", "program": "dft", "known_error": "On alloys and other crystals with few anions or none in our tests, it missed measured formation enthalpies by 0.05 eV per atom and volumes by 1.5% on average. Its competing phases and elements may have used any of our builds. Put on one zero, their energies agreed within 0.13 meV per atom in nine of ten, but about one magnetic run in fifty ended in another state."}, "notes": ["A learned potential took the relaxation's first steps, and DFT finished it. No distortion of lower symmetry was looked for, except any that an order of spins or orbitals brings, so the crystal may be unstable against one.", "The hull is built from a list of measured and predicted phases of these elements, in the same method. Most of those were relaxed by a learned potential and then loosely by DFT, which in a few left the potential's cell as it was.", "In our tests the cohesive energies of 22 transition metals missed by 0.4 eV per atom on average, and a compound carries its elements' errors in proportion.", "The states at the Fermi level are averaged over about 0.1 eV.", "A label such as Ba1 counts that element's sites, in the structure's order.", "The formation energy is relative to bcc Ba, fcc Pd (ferromagnetic in r²SCAN, unlike the real metal; the moments lower that metal by about 10 meV per Pd atom) and fcc Al.", "Our list of phases has no other structure of this formula, so none was compared."], "structure": {"cell": {"a": 10.098, "c": 4.253}, "sites": [["Ba", "1a", 0, 0, 0], ["Ba", "1d", "1/3", "2/3", 0.5], ["Pd", "1e", "2/3", "1/3", 0], ["Pd", "3j", 0.0097, 0.4497, 0], ["Pd", "3k", 0.2578, 0.2522, 0.5], ["Al", "3j", 0.1488, 0.7658, 0], ["Al", "3j", 0.3824, 0.2134, 0], ["Al", "3k", 0.0118, 0.2823, 0.5], ["Al", "3k", 0.5513, 0.4152, 0.5]], "relaxed_in": "r²SCAN", "before_relaxation": {"source": "a calculated one from the Alexandria database", "space_group": "P-6", "cell": {"a": 10.16, "c": 4.284}, "sites": [["Ba", "1a", 0, 0, 0], ["Ba", "1d", "1/3", "2/3", 0.5], ["Pd", "1e", "2/3", "1/3", 0], ["Pd", "3j", 0.0108, 0.4487, 0], ["Pd", "3k", 0.2575, 0.2514, 0.5], ["Al", "3j", 0.1491, 0.7642, 0], ["Al", "3j", 0.3811, 0.2117, 0], ["Al", "3k", 0.0135, 0.2821, 0.5], ["Al", "3k", 0.5496, 0.4159, 0.5]]}}, "values": {"formation_energy_eV_per_atom": -0.686, "energy_above_hull_meV_per_atom": 48, "cohesive_energy_eV_per_atom": 4.3, "band_gap_eV": 0.0, "states_at_fermi_level_per_eV_per_atom": 0.44, "unenhanced_sommerfeld_coefficient_mJ_per_K2_per_mol_of_atoms": 1.04, "density_g_per_cm3": 5.94, "volume_Å3_per_atom": 17.88, "magnetic_order": "none", "dimensions_of_bonding": 3, "is_polar": false, "nearest_neighbours_Å": {"Pd–Al": 2.5, "Ba–Al": 3.3, "Ba–Pd": 3.34}, "neighbours": {"Ba1": "6 Pd at 3.34 Å and 12 Al (3 at 3.35, 3 at 3.38 and 6 at 3.51 Å)", "Ba2": "9 Al (6 at 3.30 and 3 at 3.61 Å) and 6 Pd at 3.58 Å", "Pd1": "9 Al (3 at 2.50 and 6 at 2.74 Å) and 3 Pd at 3.05 Å [distorted anticuboctahedron]", "Pd2": "8 Al at 2.58 to 3.03 Å, 1 Pd at 3.05 Å and 2 Ba at 3.58 Å", "Pd3": "7 Al at 2.57 to 2.73 Å and 2 Ba at 3.34 Å", "Al1": "4 Pd (2 at 2.58, 1 at 2.67 and 1 at 2.77 Å), 3 Al (1 at 2.78 and 2 at 2.88 Å) and 3 Ba (2 at 3.30 and 1 at 3.38 Å)", "Al2": "5 Pd (4 at 2.50 to 2.60 and 1 at 3.03 Å), 5 Al (1 at 2.78, 2 at 2.85 and 2 at 2.90 Å) and 1 Ba at 3.35 Å [2 more Al at 3.30 Å]", "Al3": "4 Pd (1 at 2.65, 2 at 2.72 and 1 at 2.73 Å), 5 Al (1 at 2.75, 2 at 2.88 and 2 at 2.90 Å) and 3 Ba (2 at 3.51 and 1 at 3.61 Å)", "Al4": "5 Pd (1 at 2.57, 2 at 2.58 and 2 at 2.74 Å) and 5 Al (1 at 2.75, 2 at 2.85 and 2 at 3.00 Å)"}, "lowest_mixture_of_other_formulas": [{"formula": "BaPd2Al5", "space_group": "Immm", "share_of_atoms": 0.571, "formation_energy_eV_per_atom": -0.636, "structure_is_from": "OQMD"}, {"formula": "PdAl", "space_group": "P2_13", "share_of_atoms": 0.286, "formation_energy_eV_per_atom": -0.926, "structure_is_from": "the Materials Project"}, {"formula": "BaPd2Al3", "space_group": "Cmcm", "share_of_atoms": 0.143, "formation_energy_eV_per_atom": -0.74, "structure_is_from": "OQMD"}], "energy_above_that_mixture_meV_per_atom": 48}, "notes_on_the_results": {"notes": ["No lower state came from starting with parallel spins."]}, "run_times": {"relaxation_and_ground_state": ["The learned potential PET-MAD, first guess at the structure, which DFT may not use (21 atoms): 14 s on 4 vCPUs (AMD EPYC).", "r²SCAN single point, 2 runs (21 atoms): 23 s (128 k-points, light settings) and 55 s (54 k-points, spin-polarised) on 4 vCPUs (AMD EPYC).", "r²SCAN single point, 3 runs (21 atoms): from 8 s to 25 s (both of those: 128 k-points, spin-polarised, light settings) on 16 vCPUs, summing to 42 s.", "r²SCAN relaxation (21 atoms, 144 k-points, 5 steps): 11 s on 16 vCPUs (AMD EPYC).", "r²SCAN single point with band energies (21 atoms, 144 k-points, bands at 109 k-points): 24 s on 16 vCPUs (AMD EPYC).", "Together these used 27 vCPU-minutes."]}}